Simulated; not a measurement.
{"subject": "Diffusion of one W adatom on one layer of pseudomorphic Ag on W(110)", "series": ["Adatoms on one layer of pseudomorphic Ag on W(110), in which the adatom changes", "W adatoms on W(110), with a pseudomorphic cap beneath them, in which the cap changes"], "substrate": "The cell has Ag₁₆W₄₈ and one adatom, in 10.95 × 10.95 Å at 109°, and is 22.2 Å high. It was cut from the bcc crystal (a = 3.162 Å in r²SCAN+rVV10), with close-packed rows along x, and its lowest 32 atoms are held. The added element's arrangement is a chosen model, begun on the sites that continue the metal's own stacking, and wasn't compared with others, such as mixed, clustered or misfitted ones. The clean slab was relaxed in each semilocal method, also from one random shake, after which it distorted by up to 0.31 Å in PBEsol (which lowers the cell by 0.06 eV) and by up to 0.29 Å in RPBE (which lowers the cell by 0.02 eV). Each method keeps its own lowest structure, and the others' began from r²SCAN+rVV10's. No other reconstruction was tried, whatever the real face does.", "method": {"r²SCAN+rVV10": "Plane-wave PAW in the DFT code, with a cutoff of 450 eV (the middle of a smooth one), 3 × 3 k-points centred on Γ, Gaussian smearing of 0.15 eV extrapolated to zero, and a dipole correction. Spin is collinear, with a free moment. Each site and saddle is converged to 0.03 eV/Å on DFT's own forces, and each saddle's DFT curvature along its path is negative or nearly zero, unless a doubt says otherwise. Forces had an SCF tolerance of 1e-6 eV an atom, which is looser than the default. Each energy had the default, and the program's search for lower electronic states.", "PBEsol": "Converged in the same way at its own lattice constant (-0.2%), with a cutoff of 420 eV. Its points began at r²SCAN+rVV10's, and it had no search of its own for other sites or paths.", "RPBE": "Converged in the same way at its own lattice constant (+1.1%), with a cutoff of 420 eV. Its points began at r²SCAN+rVV10's, and it had no search of its own for other sites or paths.", "search": "The learned potential PET-MAD-S v1.6.0 and then PET-OMat-S v1.0.0, corrected to this case's 24 r²SCAN+rVV10 points, proposed the structures. From 6 unlike places it found 1 site and traced 2 paths between sites, and 3 exchanges with one surface atom, of which DFT followed the lowest if it came within about 0.6 eV of the hops. Every energy here is DFT's, but which sites a saddle joins, and the stability of each point in other directions, rest on that corrected potential.", "left_out": "The energies have no zero-point or thermal part, and no spin–orbit coupling. The cell is neutral, and the surface has no defects but those named."}, "known_errors": ["No measurement on a strained, capped, alloyed or partly covered metal was compared. Against 87 measured barriers on flat faces, mostly of metals, r²SCAN+rVV10's median error is 26% (0.08 eV), more often too high than too low, which misses our mark of 20%. Between cases that share an adatom or a substrate and differ by over 0.1 eV, it has the right order in 169 of 186 pairs, with a mean error of 47% of the mean difference. The measurements have errors too, and those of different laboratories sometimes differ severalfold. On the 67 that all three have, the median errors are 25% in r²SCAN+rVV10, 26% in PBEsol and 19% in RPBE.", "Against 26 measured adsorption energies of metal atoms, nearly all on metals, r²SCAN+rVV10's median error is 26% (0.53 eV; always guessing the measured median gives 15%), and it binds too strongly in 21. That misses our mark of 10%.", "A harder search from other starts, begun on another potential, was made for 24 random cases of this sort. It changed none of 31 barriers by over 0.03 eV, and 2 more had a value in only one of the searches. Rearranged structures are only met by chance, and it met one over 0.1 eV below the usual search's lowest in 1 of those cases. In one its lowest site was 1.6 eV (20%) higher.", "In 15 random cases on flat metals, two more layers with a finer k-mesh and more vacuum changed barriers by a mean of 0.01 eV (2% of their mean size) and at most 0.03 eV, and adsorption energies by a mean of 0.04 eV (1% or less of their mean size) and at most 0.14 eV. In 1 case the larger cell gave no barrier. In one more the two cells' lowest sites were unlike structures, 2.8 eV apart.", "In 11 random cases on flat metals, a wider cell changed barriers by a mean of 0.01 eV (3% of their mean size) and at most 0.07 eV, and adsorption energies by a mean of 0.04 eV (1% of their mean size) and at most 0.11 eV. In one more the two cells' lowest sites were unlike structures, 1.1 eV apart."], "meanings": "An adsorption energy is from the clean slab and the free atom, and is negative where the atom binds. A barrier for hopping is the highest saddle on the lowest route that was found from the adatom's lowest site to a copy of it, less that site's energy. A structure counts as rearranged, and not as a site, if an atom of the slab has left its place, or if the adatom lies over 2 Å below where it would touch the slab from above (by covalent radii). In an exchange the adatom takes a surface atom's place, and that atom becomes the adatom. Its barrier also counts from the lowest site.", "doubts": ["Some of these results are doubtful; see the notes after them."], "energies_eV": {"barrier for hopping, in the easiest direction": {"r²SCAN+rVV10": 0.296, "PBEsol": 0.403, "RPBE": 0.257}, "barrier for exchange with a surface atom": {"r²SCAN+rVV10": 0.701, "PBEsol": 0.728, "RPBE": 0.382}, "adsorption energy": {"r²SCAN+rVV10": -2.932, "PBEsol": -3.408, "RPBE": -2.333}, "energy after an exchange, from the adatom's lowest site": {"r²SCAN+rVV10": -4.046}}, "agreement_between_methods": ["The barrier for hopping spans 0.146 eV among these 3 methods, or 46% of their mean size.", "The adsorption energy spans 1.075 eV among these 3 methods, or 37% of their mean size.", "Of the easiest hop and exchange, the easiest hop is lower in r²SCAN+rVV10, PBEsol and RPBE.", "They agree on the sign of each energy that more than one of them gives."], "rates_per_second": {"about": "At 25, 100, 250 and 400 °C, for crossing one copy of that saddle from the site that its barrier counts from, by transition-state theory with no tunnelling or recrossing. Every method takes r²SCAN+rVV10's prefactors, which treat the adatom alone, on a held slab, as a quantum harmonic oscillator. The prefactors haven't been checked against measurements, and an error of 0.1 eV in a barrier changes a rate 49-fold at 25 °C and 5.6-fold at 400 °C.", "hopping, in the easiest direction": {"prefactor": "1.7e12, 1.7e12, 1.7e12, 1.7e12 (from vibrations of 1.5, 2.1 and 3.0 THz at the site, and 1.8 and 3.2 THz across the saddle)", "r²SCAN+rVV10": "1.7e7, 1.7e8, 2.3e9, 1.0e10", "PBEsol": "2.6e5, 6.0e6, 2.2e8, 1.6e9", "RPBE": "7.6e7, 5.6e8, 5.6e9, 2.0e10", "fastest_over_slowest": "2.9e2, 94, 25, 12"}, "exchange with a surface atom": {"prefactor": "1.7e12, 1.7e12, 1.7e12, 1.7e12 (assumed to be that for hopping in the easiest direction, so these rates may be tenfold off or more)", "r²SCAN+rVV10": "2.4e0, 5.7e2, 2.9e5, 9.4e6", "PBEsol": "8.3e-1, 2.5e2, 1.6e5, 5.9e6", "RPBE": "5.8e5, 1.2e7, 3.5e8, 2.3e9", "fastest_over_slowest": "7.1e5, 4.7e4, 2.2e3, 3.9e2"}}, "routes_in_r²SCAN+rVV10": {"barrier for hopping, in the easiest direction": "Routes of this height span the whole plane. On the corrected potential one of them has 1 move, of 2.7 Å, and advances by (-2.7, 0.0) Å.", "barrier for exchange with a surface atom": "On the corrected potential the Ag atom that is pushed out ends 2.9 Å from where the adatom was, along [001]."}, "sites_and_saddles_in_r²SCAN+rVV10": {"lowest site": {"place": "a long bridge (the lattice's own site)", "nearest_neighbours_A": "2 Ag at 2.69, 2 Ag at 2.85", "height_over_the_clean_slab's_outermost_atom_A": 1.98, "most_displaced_atom_of_the_slab": "Ag, by 0.23 Å", "adatom's_Bader_charge_e": 0.31, "adatom's_Hirshfeld_moment_muB": 3.82, "cell's_moment_muB": 3.04, "change_in_the_work_function_eV": -0.28, "atoms_around_the_adatom_A": "W 0.00 0.00 0.00; Ag 1.01 1.43 -2.04; Ag -1.01 -1.43 -2.04; Ag 1.72 -1.21 -1.92; Ag -1.73 1.22 -1.91; W -0.08 0.05 -4.37; Ag 3.73 1.31 -1.96; Ag 0.00 -3.95 -1.96; Ag -3.73 -1.32 -1.96; Ag 0.00 3.96 -1.96"}, "saddle of the hop": {"energy_over_the_lowest_site_eV": 0.296, "place": "a short bridge", "nearest_neighbours_A": "1 Ag at 2.65, 1 Ag at 2.66, 1 Ag at 3.17, 1 Ag at 3.18", "height_over_the_clean_slab's_outermost_atom_A": 2.12, "most_displaced_atom_of_the_slab": "Ag, by 0.22 Å", "adatom's_Bader_charge_e": 0.26, "adatom's_Hirshfeld_moment_muB": 4.06, "cell's_moment_muB": 3.22, "change_in_the_work_function_eV": -0.34, "adatom's_rough_share_of_the_motion_along_the_path": 0.95, "atoms_around_the_adatom_A": "W 0.00 0.00 0.00; Ag -0.54 1.32 -2.24; Ag 0.56 -1.32 -2.24; Ag -2.15 -1.22 -1.98; Ag 2.18 1.19 -1.99; Ag -3.27 1.28 -2.09; Ag 3.29 -1.31 -2.09"}, "saddle of the exchange": {"energy_over_the_lowest_site_eV": 0.701, "nearest_neighbours_A": "1 Ag at 2.65, 1 Ag at 2.66, 1 Ag at 2.75, 1 Ag at 2.76", "height_over_the_clean_slab's_outermost_atom_A": 1.87, "most_displaced_atom_of_the_slab": "Ag, by 1.92 Å, with its neighbours 1 W at 2.65, 2 Ag at 2.72, 1 Ag at 2.73 Å", "adatom's_Bader_charge_e": 0.39, "adatom's_Hirshfeld_moment_muB": 3.56, "cell's_moment_muB": 2.98, "change_in_the_work_function_eV": -0.14, "adatom's_rough_share_of_the_motion_along_the_path": 0.26, "atoms_around_the_adatom_A": "W 0.00 0.00 0.00; Ag -1.54 -2.14 -0.29; Ag 1.01 1.45 -1.98; Ag 1.61 -1.22 -1.86; Ag -1.70 1.12 -1.86; Ag -0.05 -3.75 -1.90; Ag -3.55 -1.27 -1.91; W 0.01 0.00 -4.24"}, "end of the exchange": {"energy_over_the_lowest_site_eV": -4.046, "nearest_neighbours_A": "1 W at 2.53, 1 W at 2.54, 1 W at 2.68, 1 Ag at 2.75, 1 Ag at 2.78, 2 Ag at 2.79, 1 Ag at 2.80", "height_over_the_clean_slab's_outermost_atom_A": -0.41, "most_displaced_atom_of_the_slab": "Ag, by 2.41 Å, with its neighbours 1 Ag at 2.73, 1 W at 2.75, 1 Ag at 2.87, 1 Ag at 2.93 Å", "place": "in the place of the atom that it pushed out", "adatom's_Bader_charge_e": 0.21, "adatom's_Hirshfeld_moment_muB": 0.0, "change_in_the_work_function_eV": -0.15, "atoms_around_the_adatom_A": "W 0.00 0.00 0.00; W -1.17 -1.12 -1.94; W 0.65 1.47 -1.96; W 1.55 -1.12 -1.89; Ag -0.78 -1.11 2.39; Ag 0.85 -2.59 0.56; Ag -2.74 0.02 0.52; Ag 2.74 0.00 0.52; Ag -0.99 2.58 0.43; Ag 1.74 2.55 0.42; W -2.09 1.44 -1.93; Ag -1.91 -2.59 0.40; W -0.26 0.16 -4.14; W 3.39 1.43 -1.93; W -0.25 -3.71 -1.94"}}, "clean_surface": {"work_function_eV": {"r²SCAN+rVV10": 4.54, "PBEsol": 4.6, "RPBE": 4.26}, "top_layer's_d_band_centre_from_the_Fermi_level_eV": {"r²SCAN+rVV10": {"Ag": -4.52}}}, "free_atom": {"moment_muB": {"r²SCAN+rVV10": 6.0, "PBEsol": 6.0, "RPBE": 6.0}, "note": "Each is that method's lowest state, while the real atom has 4 unpaired electrons (by ASE's table)."}, "notes_on_the_results": {"doubts": ["The clean slab takes another structure in PBEsol and RPBE than in r²SCAN+rVV10, so their values are for unlike surfaces."]}, "run_times": ["r²SCAN+rVV10 relaxation of a bulk metal in the DFT code (1 atoms): 9 s on 8 vCPUs (AMD EPYC).", "r²SCAN+rVV10 relaxation of a clean slab (64 atoms): 384 s on 16 vCPUs (AMD EPYC).", "search for sites and paths on the learned potential PET-MAD-S v1.6.0 (65 atoms): 191 s on 8 vCPUs (Intel Xeon).", "r²SCAN+rVV10 single points that steer the search in the DFT code, 6 runs (65 atoms): 107 to 374 s each on 16 vCPUs (AMD EPYC, Intel Xeon, Intel Xeon 6975P-C).", "search for sites and paths on the learned potential PET-OMat-S v1.0.0, corrected to the DFT points so far, 4 runs (65 atoms): 186 to 401 s each on 8 vCPUs (AMD EPYC, Intel Xeon).", "r²SCAN+rVV10 points that settle a minimum, and its search for lower states, in the DFT code, 3 runs (65 atoms): 683 to 1,498 s each on 16 vCPUs (AMD EPYC 9755, Intel Xeon).", "r²SCAN+rVV10 points that settle a saddle, and its search for lower states, in the DFT code, 2 runs (65 atoms): 774 to 863 s each on 16 vCPUs (Intel Xeon, Intel Xeon 6975P-C).", "r²SCAN+rVV10 single point of a clean slab, with the search for lower states, in the DFT code (64 atoms): 470 s on 16 vCPUs (AMD EPYC).", "r²SCAN+rVV10 states of a free atom in the DFT code (1 atoms): 31 s on 8 vCPUs (AMD EPYC).", "r²SCAN+rVV10 single points for the adatom's vibrations in the DFT code, 2 runs (65 atoms): 617 to 700 s each on 16 vCPUs (AMD EPYC, Intel Xeon).", "PBEsol relaxation of a bulk metal in the DFT code (1 atoms): 8 s on 8 vCPUs (AMD EPYC).", "PBEsol relaxation of a clean slab, 2 runs (64 atoms): 21 to 218 s each on 16 vCPUs (AMD EPYC).", "PBEsol single point of a clean slab, with the search for lower states, in the DFT code (64 atoms): 942 s on 16 vCPUs (Intel Xeon).", "PBEsol states of a free atom in the DFT code (1 atoms): 13 s on 8 vCPUs (AMD EPYC).", "PBEsol points that settle a minimum, and its search for lower states, in the DFT code (65 atoms): 536 s on 16 vCPUs (Intel Xeon).", "PBEsol points that settle a saddle, and its search for lower states, in the DFT code, 2 runs (65 atoms): 358 to 474 s each on 16 vCPUs (AMD EPYC).", "RPBE relaxation of a bulk metal in the DFT code (1 atoms): 7 s on 8 vCPUs (AMD EPYC).", "RPBE relaxation of a clean slab, 2 runs (64 atoms): 26 to 235 s each on 16 vCPUs (AMD EPYC).", "RPBE single point of a clean slab, with the search for lower states, in the DFT code (64 atoms): 835 s on 16 vCPUs (Intel Xeon).", "RPBE states of a free atom in the DFT code (1 atoms): 13 s on 8 vCPUs (AMD EPYC).", "RPBE points that settle a minimum, and its search for lower states, in the DFT code (65 atoms): 417 s on 16 vCPUs (Intel Xeon).", "RPBE points that settle a saddle, and its search for lower states, in the DFT code, 2 runs (65 atoms): 306 to 648 s each on 16 vCPUs (AMD EPYC, AMD EPYC 9755)."]}